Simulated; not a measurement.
{"series": "Ti in the voids of amorphous W–N", "what_changes": "the share of N", "about": "These values are gathered from the members' own records, and the series may have further members that aren't given here. A pair of members is compared in the methods that have both. The methods disagree on it if two put it in opposite orders, each by more than any stated margin, and it's otherwise too close to tell if one is within that margin. Signs are counted likewise. A percentage is null where the mean size is within the margin. Agreement between methods doesn't show that they're right.", "quantities": [{"quantity": "the mean solution energy of an extra atom that was put into a void, against its element, in eV", "methods_and_checks": ["Plane-wave PAW DFT, on paths that a learned potential proposed, in cells of 100 to 120 atoms that learned potentials quenched. The other methods are single points on them, and PBEsol's and RPBE's are scaled to their own volumes. This missed its check. It rests on three loose measurements of Cu's activation energy, with a mark of 25% on average. The last probably includes the energy of solution, and our mean top over the element is 58% under it. We found no value that we could use for amorphous Ta–N, Ta–Si–N, Ti–Si–N, W–N or a carbide. In 32 scored cases in metallic glasses the same barrier was on average 53% off, and too low in all. So these single hops' barriers and rates shouldn't be taken for those of long-range diffusion. No solution energy was checked. Sites differ, so in nitrides and carbides a case's mean solution energy has a standard error of about 0.24 eV (34% of its typical size), and its mean barrier one of 0.23 eV (18%). In other hosts those are 0.16 eV (26%) and 0.18 eV (16%)."], "members": [{"member": "amorphous W₄N", "note": "In 1 of 6 places it took a host atom's site. Its record has doubts on 2 of 6 places.", "r²SCAN": -0.28, "PBEsol": -0.39, "RPBE": -0.14}, {"member": "amorphous W₂N", "note": "In 1 of 6 places it took a host atom's site. Its record has doubts on 5 of 6 places.", "r²SCAN": -1.7, "PBEsol": -1.88, "RPBE": -1.41}, {"member": "amorphous WN", "r²SCAN": -2.34, "PBEsol": -2.62, "RPBE": -1.93}], "agreement": {"margin": 0.05, "all methods": {"on_each_member's_sign": {"agree": 3, "disagree": 0}, "on_each_pair's_order": {"agree": 3, "disagree": 0}}, "PBEsol against r²SCAN": {"on_each_member's_sign": {"agree": 3, "disagree": 0}, "on_each_pair's_order": {"agree": 3, "disagree": 0}, "mean_difference": -0.19, "mean_absolute_difference_as_percent_of_the_mean_size": 13.2, "mean_absolute_difference_in_changes_between_members_as_percent_of_their_mean_size": 8.3}, "RPBE against r²SCAN": {"on_each_member's_sign": {"agree": 3, "disagree": 0}, "on_each_pair's_order": {"agree": 3, "disagree": 0}, "mean_difference": 0.28, "mean_absolute_difference_as_percent_of_the_mean_size": 19.4, "mean_absolute_difference_in_changes_between_members_as_percent_of_their_mean_size": 13.1}}}, {"quantity": "the mean barrier of the lowest single hop that was found from where it came to rest, in eV", "methods_and_checks": ["Plane-wave PAW DFT, on paths that a learned potential proposed, in cells of 100 to 120 atoms that learned potentials quenched. The other methods are single points on them, and PBEsol's and RPBE's are scaled to their own volumes. This missed its check. It rests on three loose measurements of Cu's activation energy, with a mark of 25% on average. The last probably includes the energy of solution, and our mean top over the element is 58% under it. We found no value that we could use for amorphous Ta–N, Ta–Si–N, Ti–Si–N, W–N or a carbide. In 32 scored cases in metallic glasses the same barrier was on average 53% off, and too low in all. So these single hops' barriers and rates shouldn't be taken for those of long-range diffusion. No solution energy was checked. Sites differ, so in nitrides and carbides a case's mean solution energy has a standard error of about 0.24 eV (34% of its typical size), and its mean barrier one of 0.23 eV (18%). In other hosts those are 0.16 eV (26%) and 0.18 eV (16%)."], "members": [{"member": "amorphous W₄N", "note": "In 1 of 6 places it took a host atom's site. Its record has doubts on 2 of 6 places.", "r²SCAN": 1.64, "PBEsol": 1.66, "RPBE": 1.51}, {"member": "amorphous W₂N", "note": "In 1 of 6 places it took a host atom's site. Its record has doubts on 5 of 6 places.", "r²SCAN": 1.52, "PBEsol": 1.52, "RPBE": 1.37}, {"member": "amorphous WN", "r²SCAN": 1.48, "PBEsol": 1.54, "RPBE": 1.35}], "agreement": {"margin": 0.05, "all methods": {"on_each_member's_sign": {"agree": 3, "disagree": 0}, "on_each_pair's_order": {"agree": 2, "disagree": 0, "too_close_to_tell": 1}}, "PBEsol against r²SCAN": {"on_each_member's_sign": {"agree": 3, "disagree": 0}, "on_each_pair's_order": {"agree": 2, "disagree": 0, "too_close_to_tell": 1}, "mean_difference": 0.0267, "mean_absolute_difference_as_percent_of_the_mean_size": 1.7, "mean_absolute_difference_in_changes_between_members_as_percent_of_their_mean_size": 37.5}, "RPBE against r²SCAN": {"on_each_member's_sign": {"agree": 3, "disagree": 0}, "on_each_pair's_order": {"agree": 2, "disagree": 0, "too_close_to_tell": 1}, "mean_difference": -0.137, "mean_absolute_difference_as_percent_of_the_mean_size": 8.8, "mean_absolute_difference_in_changes_between_members_as_percent_of_their_mean_size": 12.5}}}, {"quantity": "the mean energy at that hop's top, against the guest's element, in eV", "methods_and_checks": ["Plane-wave PAW DFT, on paths that a learned potential proposed, in cells of 100 to 120 atoms that learned potentials quenched. The other methods are single points on them, and PBEsol's and RPBE's are scaled to their own volumes. This missed its check. It rests on three loose measurements of Cu's activation energy, with a mark of 25% on average. The last probably includes the energy of solution, and our mean top over the element is 58% under it. We found no value that we could use for amorphous Ta–N, Ta–Si–N, Ti–Si–N, W–N or a carbide. In 32 scored cases in metallic glasses the same barrier was on average 53% off, and too low in all. So these single hops' barriers and rates shouldn't be taken for those of long-range diffusion. No solution energy was checked. Sites differ, so in nitrides and carbides a case's mean solution energy has a standard error of about 0.24 eV (34% of its typical size), and its mean barrier one of 0.23 eV (18%). In other hosts those are 0.16 eV (26%) and 0.18 eV (16%)."], "members": [{"member": "amorphous W₄N", "note": "In 1 of 6 places it took a host atom's site. Its record has doubts on 2 of 6 places.", "r²SCAN": 1.36, "PBEsol": 1.27, "RPBE": 1.37}, {"member": "amorphous W₂N", "note": "In 1 of 6 places it took a host atom's site. Its record has doubts on 5 of 6 places.", "r²SCAN": -0.18, "PBEsol": -0.36, "RPBE": -0.04}, {"member": "amorphous WN", "r²SCAN": -0.86, "PBEsol": -1.08, "RPBE": -0.58}], "agreement": {"margin": 0.05, "all methods": {"on_each_member's_sign": {"agree": 2, "disagree": 0, "too_close_to_tell": 1}, "on_each_pair's_order": {"agree": 3, "disagree": 0}}, "PBEsol against r²SCAN": {"on_each_member's_sign": {"agree": 3, "disagree": 0}, "on_each_pair's_order": {"agree": 3, "disagree": 0}, "mean_difference": -0.163, "mean_absolute_difference_as_percent_of_the_mean_size": 20.4, "mean_absolute_difference_in_changes_between_members_as_percent_of_their_mean_size": 5.9}, "RPBE against r²SCAN": {"on_each_member's_sign": {"agree": 2, "disagree": 0, "too_close_to_tell": 1}, "on_each_pair's_order": {"agree": 3, "disagree": 0}, "mean_difference": 0.143, "mean_absolute_difference_as_percent_of_the_mean_size": 17.9, "mean_absolute_difference_in_changes_between_members_as_percent_of_their_mean_size": 12.2}}}]}